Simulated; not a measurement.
{"material": "Fm-3m ThP(100) on P-62m Pd₂Si(11-21)", "family": "joints between two conductors", "design": {"substrate": "Pd2Si", "film": "ThP", "fit": 1}, "method": "One abrupt interface between two stoichiometric slabs in vacuum, at 0 K, with the film strained to the substrate. Indices are on the axes of each space group's standard setting. Each crystal was relaxed beforehand in r²SCAN+rVV10 in VASP. The learned potential PET-MAD ranked its faces and endings, and with D3 chose the arrangement, and but for magnetic metals and some other magnets set the film's thinning and inner displacements and each slab's far face, which DFT holds as they are. r²SCAN+rVV10 in our DFT code (PAW, 480 eV, dipole correction) relaxed up to 6 Å on each side of the interface, and the same atoms of each slab alone, for up to three pairs of endings. The values are those of the pair with the highest work of separation less the cost of its two cuts, which is the potential's less what the bare slabs gain in DFT.", "check_against_measurements": {"summary": "The works were compared with published values for 30 pairs. The 6 pairs of solid elements, whose values rest on estimated surface energies, were 0.27 J/m² off (root mean square), but the 24 of a metal on a carbide, nitride or boride, mostly measured as liquid drops and then raised by 28% (the median by which the solid metals' calculated surface energies exceed their liquids' measured surface tensions), were 1.3 J/m² too high on average, and their differences hardly beat predicting none (1.15 against 1.26 J/m²). The work functions of 41 faces, nearly all of elements, were 0.31 eV off, and 0.11 eV too low on average. Works between other compounds, and the distance, are unchecked. About a fifth of the library was added after this comparison: most of its magnets, ordered alloys and semimetals, every crystal of over 24 atoms, and those with Pr, Nd or a noble gas.", "properties": {"work of separation": {"bar": "missed, with an error in a change of 1.18 J/m², against a bar of 0.45 and 1.44 for predicting no change", "least_change_taken_as_resolved": "1.45 J/m²"}, "contact potential": {"bar": "missed, with an error in a change of 0.41 eV, against a bar of 0.30 and 0.82 for predicting no change", "least_change_taken_as_resolved": "0.45 eV"}}}, "warnings": ["Nothing tests how far the two crystals would react in time, or whether this interface could be grown. Other faces, endings or oxygen contents can give very different values."], "substrate": {"formula": "Pd2Si", "space_group": "P-62m", "lattice_lengths_A": [6.466, 6.466, 3.492], "face": "(11-21)", "cells_in_the_ending": 1, "outer_planes_before_relaxing": "Pd₂Si₂, Pd₃ at 0.6 Å, PdSi at 1.2 Å, Pd₂Si₂ at 2.5 Å", "on_the_relaxed_bare_face": "each element's outermost atom lies at a depth of 0.0 Å for Pd and 0.0 Å for Si", "bare_work_function_eV": 5.09}, "film": {"formula": "ThP", "space_group": "Fm-3m", "lattice_lengths_A": [5.854, 5.854, 5.854], "face": "(100)", "cells_in_the_ending": 1, "outer_planes_before_relaxing": "ThP, ThP at 2.9 Å", "on_the_relaxed_bare_face": "each element's outermost atom lies at a depth of 0.0 Å for P and 0.2 Å for Th", "note": "The lattice lengths are the unstrained crystal's, and the bare levels the strained film's.", "bare_work_function_eV": 2.86}, "fit": "9 cells of ThP(100) on 3 of Pd₂Si(11-21), with [01-3] along [11-2-6], in 159.9 Å² and 207 atoms; the film is strained by +4.9% and −1.2% in the plane and −0.3% along its normal", "values": {"work_of_separation_J_per_m2": 2.0, "shortest_distance_across_A": 2.4, "contact_potential_eV": -2.22}, "standard_errors": {}, "definitions": {"work_of_separation_J_per_m2": "The energy to part the interface into two relaxed slabs, with the film still strained.", "shortest_distance_across_A": "The shortest distance between an atom of the substrate and one of the film.", "contact_potential_eV": "The film's work function less the substrate's, on the bare faces that join."}, "search": ["the learned potential PET-MAD, with D3's dispersion, relaxed 32 placings, and has a work of separation of 2.11 J/m² for this one", "Pd₂Si ends, before relaxing and in one cell of its face, in Pd₂Si₂, Pd₃ at 0.6 Å, PdSi at 1.2 Å, Pd₂Si₂ at 2.5 Å", "ThP ends, before relaxing and in one cell of its face, in ThP, ThP at 2.9 Å"], "other_endings": [], "bonding": "shortest distance across 2.40 Å (P–Si, the film's atom first); contacts within 1.17 times their covalent radii and 0.7 Å of both atoms' shortest: P–Si 1.3 per nm² at 2.40–2.47 Å, P–Pd 4.4 per nm² at 2.41–2.69 Å, Th–Pd 12.5 per nm² at 2.77–3.76 Å, Th–Si 3.1 per nm² at 2.88–3.19 Å", "structure": {"cell_A": [[-6.163, 7.252, 0.0], [-9.719, -14.504, 0.0], [0.0, 0.0, 34.56]], "symbols": "Si Pd Pd Pd Pd Pd Pd Si Si Si Pd Pd Pd Pd Pd Pd Si Si Si Pd Pd Pd Pd Pd Pd Si Si Si Pd Pd Pd Pd Pd Pd Si Si Si Pd Pd Pd Pd Pd Pd Si Si Si Pd Pd Pd Pd Pd Pd Si Si Si Pd Pd Pd Pd Pd Pd Si Si Si Pd Pd Pd Pd Pd Pd Si Si Si Pd Pd Pd Pd Pd Pd Si Si Si Pd Pd Pd Pd Pd Pd Si Si Si Pd Pd Pd Pd Pd Pd Si Si Si Pd Pd Pd Pd Pd Pd Si Si Si Pd Pd Pd Pd Pd Pd Si Si Si Pd Pd Pd Pd Pd Pd Si Si Si Pd Pd Pd Pd Pd Pd Si Si Th P Th P Th P Th P Th P Th P Th P Th P Th P Th P Th P Th P Th P Th P Th P Th P Th P Th P Th P Th P Th P Th P Th P Th P Th P Th P Th P Th P Th P Th P Th P Th P Th P Th P Th P Th P", "substrate_atoms": 135, "positions_from_the_learned_potential_A": [[-6.75, -0.7, 6.57], [-5.24, -2.48, 6.55], [-3.47, -4.56, 7.05], [-8.04, -5.58, 6.99], [-1.72, -0.2, 6.99], [-6.66, 4.5, 7.55], [-5.73, -7.2, 7.55], [-3.07, -2.11, 7.48], [-5.94, -4.57, 7.48], [-8.54, 1.41, 8.74], [-6.97, -0.44, 8.96], [-5.17, -2.57, 9.33], [-2.46, -3.45, 9.41], [-4.72, -5.38, 9.41], [-2.35, -0.69, 9.72], [-7.48, -5.04, 9.73], [-4.87, -0.03, 10.03], [-7.72, -2.45, 10.03], [-4.03, -3.9, 11.19], [-8.6, 1.47, 11.22], [-6.81, -0.64, 11.69], [-4.11, -1.53, 11.74], [-6.37, -3.45, 11.74], [-5.11, -6.01, 12.18], [-7.98, 4.1, 12.21], [-7.63, -5.46, 12.21], [-1.99, -0.52, 12.35], [-5.74, -1.9, 13.56], [-4.23, -3.81, 13.71], [-8.61, 1.3, 14.11], [-6.99, -6.79, 14.16], [-6.88, 5.89, 14.22], [-7.11, -4.02, 14.23], [-3.5, -1.17, 14.39], [-8.24, 3.91, 14.75], [-4.85, -5.86, 14.87], [-8.54, -7.25, 15.97], [-5.67, -1.76, 16.06], [-4.03, -4.06, 16.58], [-7.53, 2.43, 16.51], [-9.67, 0.34, 16.77], [-7.07, 5.26, 17.01], [-6.34, -6.39, 16.93], [-3.44, -1.71, 17.0], [-6.44, -3.99, 16.43], [-15.29, -7.95, 6.57], [-13.77, -9.73, 6.55], [-12.0, -11.81, 7.05], [-6.86, 1.67, 6.99], [-10.26, -7.45, 6.99], [-9.04, -10.0, 7.55], [-4.55, 0.05, 7.55], [-11.6, -9.36, 7.48], [-4.75, 2.69, 7.48], [-10.91, -13.09, 8.74], [-15.51, -7.69, 8.96], [-3.99, 4.68, 9.33], [-10.99, -10.71, 9.41], [-3.53, 1.87, 9.41], [-10.88, -7.94, 9.72], [-6.29, 2.21, 9.73], [-13.4, -7.28, 10.03], [-6.53, 4.8, 10.03], [-12.57, -11.15, 11.19], [-1.25, 1.47, 11.22], [-15.34, -7.89, 11.69], [-12.64, -8.78, 11.74], [-5.18, 3.81, 11.74], [-3.96, 1.26, 12.15], [-10.34, -10.43, 12.14], [-6.52, 1.89, 12.32], [-10.53, -7.79, 12.24], [-4.56, 5.33, 13.56], [-2.98, 3.48, 13.65], [-10.74, -13.01, 14.12], [-5.84, 0.49, 14.15], [-9.2, -8.67, 13.99], [-5.75, 3.29, 14.42], [-11.94, -8.38, 14.44], [-10.57, -10.66, 14.69], [-3.66, 1.41, 14.68], [-7.35, 0.07, 16.04], [-14.17, -9.0, 16.05], [-2.98, 3.07, 16.5], [-9.97, -12.14, 16.97], [-2.29, 0.32, 16.34], [-9.5, -9.44, 16.53], [-5.08, 0.99, 16.89], [-11.88, -9.09, 16.83], [-5.38, 3.4, 16.89], [-7.94, -7.95, 6.57], [-12.59, -2.48, 6.55], [-10.81, -4.56, 7.05], [-9.23, -12.83, 6.99], [-9.07, -0.2, 6.99], [-7.85, -2.75, 7.55], [-13.08, -7.2, 7.55], [-10.41, -2.11, 7.48], [-13.29, -4.57, 7.48], [-9.72, -5.84, 8.74], [-8.16, -7.69, 8.96], [-12.52, -2.57, 9.33], [-9.81, -3.45, 9.41], [-12.07, -5.38, 9.41], [-9.7, -0.69, 9.72], [-8.66, -12.29, 9.73], [-6.05, -7.28, 10.03], [-8.9, -9.7, 10.03], [-11.38, -3.9, 11.19], [-9.78, -5.78, 11.22], [-7.99, -7.89, 11.69], [-11.45, -1.53, 11.74], [-7.55, -10.7, 11.74], [-12.46, -6.0, 12.12], [-9.14, -3.12, 12.16], [-8.86, -12.62, 12.31], [-9.3, -0.55, 12.31], [-6.9, -9.18, 13.57], [-11.53, -3.77, 13.61], [-9.71, -5.9, 14.07], [-14.28, -6.83, 14.06], [-8.04, -1.44, 14.23], [-8.13, -11.26, 14.51], [-10.79, -1.03, 14.35], [-9.44, -3.43, 14.74], [-12.09, -5.91, 14.68], [-9.62, -14.34, 16.03], [-6.8, -9.05, 16.06], [-11.45, -4.19, 16.4], [-8.7, -4.91, 16.56], [-10.8, -6.92, 16.74], [-8.21, -2.19, 17.06], [-13.58, -6.16, 16.65], [-10.56, -1.95, 16.52], [-7.65, -11.05, 17.12], [-12.93, -3.45, 27.79], [-10.33, -5.06, 28.01], [-10.34, -5.05, 25.03], [-12.94, -3.44, 25.04], [-12.97, -3.44, 22.19], [-10.35, -5.04, 22.08], [-10.38, -5.02, 19.15], [-13.05, -3.45, 19.33], [-6.45, 6.22, 27.79], [-13.57, -9.89, 28.01], [-13.58, -9.89, 25.03], [-6.46, 6.23, 25.04], [-6.47, 6.19, 22.17], [-13.57, -9.89, 22.14], [-13.58, -9.89, 19.26], [-6.46, 6.15, 19.3], [-10.98, -11.5, 27.79], [-14.55, -5.86, 28.01], [-14.56, -5.86, 25.03], [-10.99, -11.5, 25.04], [-10.98, -11.49, 22.14], [-14.56, -5.87, 22.18], [-14.61, -5.94, 19.37], [-10.96, -11.5, 19.21], [-11.96, -7.48, 27.79], [-9.36, -9.09, 28.01], [-9.37, -9.08, 25.03], [-11.96, -7.47, 25.04], [-11.95, -7.46, 22.12], [-9.37, -9.06, 22.14], [-9.41, -9.02, 19.28], [-11.98, -7.43, 19.13], [-9.69, 1.39, 27.79], [-7.09, -0.22, 28.01], [-7.1, -0.22, 25.03], [-9.7, 1.39, 25.04], [-9.7, 1.38, 22.1], [-7.09, -0.21, 22.09], [-7.14, -0.19, 19.19], [-9.75, 1.36, 19.08], [-4.5, -1.84, 27.79], [-8.07, 3.81, 28.01], [-8.08, 3.81, 25.03], [-4.51, -1.83, 25.04], [-4.48, -1.8, 22.15], [-8.08, 3.78, 22.14], [-8.16, 3.73, 19.3], [-4.46, -1.77, 19.26], [-5.48, 2.19, 27.79], [-2.88, 0.58, 28.01], [-2.89, 0.59, 25.03], [-5.48, 2.2, 25.04], [-5.46, 2.19, 22.12], [-2.87, 0.6, 22.1], [-2.78, 0.61, 19.18], [-5.44, 2.15, 19.14], [-7.74, -6.67, 27.79], [-11.31, -1.03, 28.01], [-11.32, -1.03, 25.03], [-7.75, -6.67, 25.04], [-7.74, -6.64, 22.13], [-11.34, -1.03, 22.11], [-11.37, -1.03, 19.23], [-7.71, -6.63, 19.17], [-8.72, -2.64, 27.79], [-6.12, -4.25, 28.01], [-6.13, -4.25, 25.03], [-8.72, -2.64, 25.04], [-8.72, -2.62, 22.17], [-6.11, -4.23, 22.15], [-6.14, -4.17, 19.31], [-8.74, -2.64, 19.35]], "relaxed_positions_A": [[-6.75, -0.7, 6.57], [-5.24, -2.48, 6.55], [-3.47, -4.56, 7.05], [-8.04, -5.58, 6.99], [-1.72, -0.2, 6.99], [-6.66, 4.5, 7.55], [-5.73, -7.2, 7.55], [-3.07, -2.11, 7.48], [-5.94, -4.57, 7.48], [-8.54, 1.41, 8.74], [-6.97, -0.44, 8.96], [-5.17, -2.57, 9.33], [-2.46, -3.45, 9.41], [-4.72, -5.38, 9.41], [-2.35, -0.69, 9.72], [-7.48, -5.04, 9.73], [-4.87, -0.03, 10.03], [-7.72, -2.45, 10.03], [-4.03, -3.9, 11.19], [-8.6, 1.47, 11.22], [-6.81, -0.64, 11.69], [-4.11, -1.53, 11.74], [-6.37, -3.45, 11.74], [-5.12, -5.99, 12.22], [-7.97, 4.1, 12.22], [-7.63, -5.44, 12.21], [-2.0, -0.51, 12.35], [-5.75, -1.89, 13.54], [-4.2, -3.78, 13.69], [-8.68, 1.28, 14.17], [-7.05, -6.76, 14.18], [-6.89, 5.9, 14.21], [-7.04, -3.99, 14.25], [-3.53, -1.12, 14.38], [-8.24, 3.94, 14.76], [-4.93, -5.78, 14.92], [-8.6, -7.24, 16.0], [-5.71, -1.76, 16.06], [-4.06, -4.04, 16.55], [-7.55, 2.44, 16.49], [-9.72, 0.42, 16.88], [-7.17, 5.27, 17.0], [-6.43, -6.39, 16.99], [-3.52, -1.72, 17.07], [-6.49, -3.98, 16.49], [-15.29, -7.95, 6.57], [-13.77, -9.73, 6.55], [-12.0, -11.81, 7.05], [-6.86, 1.67, 6.99], [-10.26, -7.45, 6.99], [-9.04, -10.0, 7.55], [-4.55, 0.05, 7.55], [-11.6, -9.36, 7.48], [-4.75, 2.69, 7.48], [-10.91, -13.09, 8.74], [-15.51, -7.69, 8.96], [-3.99, 4.68, 9.33], [-10.99, -10.71, 9.41], [-3.53, 1.87, 9.41], [-10.88, -7.94, 9.72], [-6.29, 2.21, 9.73], [-13.4, -7.28, 10.03], [-6.53, 4.8, 10.03], [-12.57, -11.15, 11.19], [-1.25, 1.47, 11.22], [-15.34, -7.89, 11.69], [-12.64, -8.78, 11.74], [-5.18, 3.81, 11.74], [-3.99, 1.27, 12.16], [-10.34, -10.45, 12.14], [-6.54, 1.91, 12.34], [-10.53, -7.8, 12.23], [-4.57, 5.33, 13.57], [-2.98, 3.5, 13.63], [-10.76, -12.99, 14.18], [-5.88, 0.5, 14.17], [-9.24, -8.68, 13.98], [-5.74, 3.3, 14.45], [-11.99, -8.33, 14.45], [-10.58, -10.64, 14.72], [-3.68, 1.41, 14.65], [-7.41, 0.07, 16.06], [-14.22, -8.97, 16.07], [-3.09, 3.07, 16.43], [-10.07, -12.1, 17.03], [-2.37, 0.33, 16.37], [-9.45, -9.42, 16.55], [-5.16, 1.03, 16.91], [-11.86, -9.22, 16.75], [-5.45, 3.46, 16.98], [-7.94, -7.95, 6.57], [-12.59, -2.48, 6.55], [-10.81, -4.56, 7.05], [-9.23, -12.83, 6.99], [-9.07, -0.2, 6.99], [-7.85, -2.75, 7.55], [-13.08, -7.2, 7.55], [-10.41, -2.11, 7.48], [-13.29, -4.57, 7.48], [-9.72, -5.84, 8.74], [-8.16, -7.69, 8.96], [-12.52, -2.57, 9.33], [-9.81, -3.45, 9.41], [-12.07, -5.38, 9.41], [-9.7, -0.69, 9.72], [-8.66, -12.29, 9.73], [-6.05, -7.28, 10.03], [-8.9, -9.7, 10.03], [-11.38, -3.9, 11.19], [-9.78, -5.78, 11.22], [-7.99, -7.89, 11.69], [-11.45, -1.53, 11.74], [-7.55, -10.7, 11.74], [-12.45, -6.0, 12.14], [-9.14, -3.11, 12.15], [-8.87, -12.6, 12.31], [-9.31, -0.53, 12.32], [-6.92, -9.14, 13.57], [-11.53, -3.74, 13.62], [-9.81, -5.95, 14.09], [-14.33, -6.81, 14.05], [-8.07, -1.46, 14.24], [-8.14, -11.23, 14.49], [-10.81, -0.9, 14.34], [-9.42, -3.46, 14.67], [-12.15, -5.85, 14.68], [-9.68, -14.3, 16.07], [-6.77, -9.05, 16.04], [-11.47, -4.17, 16.45], [-8.74, -4.89, 16.48], [-10.93, -6.95, 16.75], [-8.24, -2.15, 17.13], [-13.66, -6.07, 16.6], [-10.53, -1.95, 16.41], [-7.65, -11.0, 17.18], [-12.87, -3.48, 27.87], [-10.28, -5.1, 28.09], [-10.28, -5.09, 25.11], [-12.88, -3.48, 25.12], [-12.9, -3.49, 22.25], [-10.29, -5.08, 22.12], [-10.25, -5.05, 19.12], [-12.98, -3.49, 19.42], [-6.39, 6.18, 27.87], [-13.52, -9.93, 28.09], [-13.52, -9.93, 25.11], [-6.4, 6.19, 25.12], [-6.41, 6.16, 22.26], [-13.51, -9.93, 22.19], [-13.52, -9.91, 19.28], [-6.41, 6.14, 19.41], [-10.92, -11.54, 27.87], [-14.49, -5.9, 28.09], [-14.5, -5.9, 25.11], [-10.93, -11.54, 25.12], [-10.92, -11.53, 22.24], [-14.5, -5.92, 22.21], [-14.52, -6.0, 19.35], [-10.88, -11.56, 19.36], [-11.9, -7.51, 27.87], [-9.3, -9.12, 28.09], [-9.31, -9.12, 25.11], [-11.91, -7.51, 25.12], [-11.89, -7.51, 22.2], [-9.3, -9.1, 22.19], [-9.34, -9.07, 19.29], [-11.86, -7.46, 19.23], [-9.63, 1.35, 27.87], [-7.04, -0.26, 28.09], [-7.04, -0.26, 25.11], [-9.64, 1.35, 25.12], [-9.65, 1.33, 22.19], [-7.04, -0.24, 22.15], [-7.05, -0.23, 19.22], [-9.65, 1.29, 19.24], [-4.45, -1.87, 27.87], [-8.01, 3.77, 28.09], [-8.02, 3.77, 25.11], [-4.45, -1.87, 25.12], [-4.43, -1.85, 22.24], [-8.02, 3.74, 22.18], [-8.07, 3.7, 19.29], [-4.38, -1.8, 19.38], [-5.42, 2.16, 27.87], [-2.82, 0.54, 28.09], [-2.83, 0.55, 25.11], [-5.43, 2.16, 25.12], [-5.4, 2.16, 22.18], [-2.82, 0.57, 22.15], [-2.73, 0.58, 19.2], [-5.36, 2.12, 19.21], [-7.69, -6.71, 27.87], [-11.25, -1.07, 28.09], [-11.26, -1.06, 25.11], [-7.69, -6.7, 25.12], [-7.68, -6.68, 22.22], [-11.27, -1.07, 22.15], [-11.29, -1.11, 19.22], [-7.6, -6.69, 19.3], [-8.66, -2.68, 27.87], [-6.06, -4.29, 28.09], [-6.07, -4.29, 25.11], [-8.67, -2.67, 25.12], [-8.67, -2.66, 22.25], [-6.06, -4.27, 22.2], [-6.04, -4.22, 19.32], [-8.64, -2.67, 19.44]], "largest_force_eV_per_A": 0.075}, "run_times": ["structure search with the learned potential PET-MAD and D3 (207 atoms): 272 s on 16 vCPUs (AMD EPYC).", "r²SCAN+rVV10 relaxation of a slab in our DFT code, 3 runs (72 to 207 atoms): 136 to 896 s each on 16 vCPUs (AMD EPYC, Intel Xeon).", "r²SCAN+rVV10 single point of a slab in our DFT code, 3 runs (72 to 207 atoms): 98 to 711 s each on 16 vCPUs (AMD EPYC, Intel Xeon)."]}